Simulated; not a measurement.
{"formula": "BaSi2P2", "space_group": "P4_2mc", "property": "relaxed structure and formation energy", "method": {"name": "r²SCAN", "program": "dft", "known_error": "On compounds other than oxides and halides in our tests, it missed measured formation enthalpies by 0.06 eV per atom and volumes by 1.6% on average. Its competing phases and elements may have used any of our builds. Put on one zero, their energies agreed within 0.13 meV per atom in nine of ten, but about one magnetic run in fifty ended in another state."}, "notes": ["A learned potential took the relaxation's first steps, and DFT finished it. No distortion of lower symmetry was looked for, except any that an order of spins or orbitals brings, so the crystal may be unstable against one.", "The hull is built from a list of measured and predicted phases of these elements, in the same method. Most of those were relaxed by a learned potential and then loosely by DFT, which in a few left the potential's cell as it was.", "A label such as Ba1 counts that element's sites, in the structure's order.", "The formation energy is relative to bcc Ba, diamond Si and black P (measured enthalpies usually start from red P or else from white P, which lies higher).", "Our list of phases has no other structure of this formula, so none was compared."], "values": {"formation_energy_eV_per_atom": -0.709, "energy_above_hull_meV_per_atom": 0, "cohesive_energy_eV_per_atom": 4.34, "band_gap_eV": 0.96, "gap_is_direct": false, "least_direct_gap_eV": 1.0, "density_g_per_cm3": 3.61, "volume_Å3_per_atom": 23.53, "magnetic_order": "none", "dimensions_of_bonding": 3, "is_polar": true, "nearest_neighbours_Å": {"Si–P": 2.25, "Ba–P": 3.32}, "neighbours": {"Ba1": "8 P (4 at 3.32 and 4 at 3.40 Å) [BaP₈ cube]", "Ba2": "8 P (4 at 3.35 and 4 at 3.42 Å) [BaP₈ cube]", "Si1": "2 P at 2.25 Å and 2 Si at 2.39 and 2.51 Å", "Si2": "2 P at 2.26 Å and 2 Si at 2.39 and 2.48 Å", "P": "2 Si at 2.25 and 2.26 Å (103° apart) and 4 Ba at 3.32 to 3.42 Å"}, "shortest_distances_of_other_pairs_Å": {"Ba–Si": 3.7, "Ba–Ba": 3.76}, "lowest_mixture_of_other_formulas": [{"formula": "Ba3Si4P6", "space_group": "P2_1/m", "share_of_atoms": 0.867, "formation_energy_eV_per_atom": -0.816, "structure_is_from": "the Materials Project"}, {"formula": "Si", "share_of_atoms": 0.133}], "energy_above_that_mixture_meV_per_atom": -1}, "structure": {"cell": {"a": 7.509, "c": 8.347}, "sites": [["Ba", "2a", 0, 0, 0], ["Ba", "2c", 0, 0.5, 0.0302], ["Si", "4e", 0.1671, 0.5, 0.6136], ["Si", "4e", 0.3347, 0.5, 0.3704], ["P", "8f", 0.2382, 0.257, 0.7578]], "relaxed_in": "r²SCAN", "before_relaxation": {"source": "a guess, made by putting other elements into another crystal's structure, and relaxing or resizing it with learned potentials", "space_group": "P4_2mc", "cell": {"a": 7.541, "c": 8.342}, "sites": [["Ba", "2a", 0, 0, 0], ["Ba", "2c", 0, 0.5, 0.0215], ["Si", "4e", 0.1664, 0.5, 0.6087], ["Si", "4e", 0.3357, 0.5, 0.3659], ["P", "8f", 0.2398, 0.2567, 0.7514]]}}, "notes_on_the_results": {"notes": ["Through its 8 P, Ba1 shares faces with 4 Ba, and edges with 4 Ba. Through its 8 P, Ba2 shares faces with 2 Ba, edges with 4 Ba, and corners with 8 Ba. That count leaves out Si.", "The relaxed crystal is itself among the listed phases, one built by analogy with a form of BaGe₂P₂.", "No moments survive from a start with parallel spins.", "The band gap is indirect, from Γ to R. The least direct gap lies at Γ.", "At its size, the gap in r²SCAN is typically 20 to 40% too narrow, by our tests, and can be under half the real one."]}, "run_times": {"relaxation_and_ground_state": ["The learned potential PET-MAD, first guess at the structure, which DFT may not use (20 atoms): 11 s on 4 vCPUs (AMD EPYC).", "r²SCAN single point, 2 runs (20 atoms): 39 s (3×3×3 k-mesh, spin-polarised) and 45 s (5×5×5 k-mesh) on 4 vCPUs (AMD EPYC).", "r²SCAN relaxation (20 atoms, 36 k-points, 5 steps): 10 s on 16 vCPUs (AMD EPYC).", "r²SCAN single point with band energies, 2 runs (20 atoms, 48 k-points): 12 s (bands at 17 k-points) and 18 s (bands at 54 k-points) on 16 vCPUs (AMD EPYC).", "r²SCAN single point with band energies (20 atoms, 48 k-points, bands at 10 k-points): 25 s on 4 vCPUs (AMD EPYC).", "Together these used 19 vCPU-minutes."]}}